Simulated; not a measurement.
{"fragment": "Sc(Me-amd)", "formula": "ScC4H9N2", "abbreviations": {"Me-amd": "N,N'-dimethylacetamidinate, C4H9N2"}, "face": "ScSi(010)", "about": "Part of a network of reactions for the thermal atomic layer deposition of ScSi on itself. The slab was cut from the crystal at rev-vdW-DF2's lattice (a = 3.975, b = 9.870, c = 3.658 Å), and is 7.6 Å thick, with its lowest 50% of atoms held and Sc and Si outermost. In rev-vdW-DF2 it had the lowest surface energy of 26 endings of 9 low-index faces that aren't polar, each in its smallest cell, at chemical potentials midway between those of the film's equilibria with its two neighbouring solids. In rev-vdW-DF2's tests of this slab with Cl, CO and an adatom, a finer k-mesh than the energies' moved an energy of adsorption by up to 0.01 eV (0.6%), a wider cell (where the site was the same) by 0.007 eV (0.3%), and more held layers by 0.02 eV (1.1%), where the percentages are of those energies' mean size. Its low work function can bring the program's warning of density in the vacuum, but 7.5 Å more vacuum moved the energies of HN(CH₃)₂, CH₃ and Br by at most 0.001 eV (0.1% of their binding).", "method": "Plane-wave PAW DFT. rev-vdW-DF2 made the structures and vibrations, from starts that learned potentials proposed, and r²SCAN+rVV10, optB88-vdW and RPBE are single points on those structures. optB88-vdW is close kin to rev-vdW-DF2, so their agreement shows little, and RPBE has no dispersion, so it binds large fragments too weakly. A star marks what is adsorbed. Each fragment is alone in its cell on a clean face, where a film that grows is crowded and rough. Energies are electronic, with no zero-point energy unless they say so. The slab is Sc32Si32, with its lowest 32 atoms held, in a cell of 1.16 nm² by 25 Å, with a dipole correction. Its k-mesh is 2×2 shifted for structures and 3×3 for energies, which are extrapolated from a Gaussian smearing of 0.2 eV. Each energy had a search for lower electronic states. rev-vdW-DF2's also tested for a magnet, and the other methods have spin only where it found one. Free molecules and solids were relaxed in rev-vdW-DF2 too, in cells and meshes of their own, and each method has one cutoff for them and the slab. Atoms count as bonded within 1.22 times the sum of their covalent radii plus 0.1 Å, and hollows of different stacking aren't told apart. Wavenumbers are with the slab held still, so by the reduced mass the stretch of a bond to one of its atoms is too low, by up to about half where that atom is much the lighter.", "search": "The learned potential PET-MAD relaxed 112 starts, which were made by docking it at random sites. It then tried 96 changes to the lowest. Another learned potential relaxed 144 more starts. DFT relaxed 5 of the proposed structures.", "known_errors": ["Against 9 binding energies of H, O and small molecules on Ru, Rh and Ir, derived from measurements, the mean absolute error was 0.33 eV (29% of the mean size) in rev-vdW-DF2, 0.49 (43%) in r²SCAN+rVV10, 0.33 (29%) in optB88-vdW and 0.29 (25%) in RPBE. In rev-vdW-DF2, all of them were too strong. RPBE's error is mostly that of NH₃ and two alkanes, which it binds too weakly or not at all. In rev-vdW-DF2, 7 differences between them of over 0.2 eV (0.61 on average) were 25% off, and 100% had the right sign. So rev-vdW-DF2 missed our pass mark (0.2 eV and 25%, with differences under 50% off and 85% right in sign). Trends between faces are barely tested. No measured case had a halogen, a precursor or a large ligand, or was on Mo or a compound.", "In all 26 whole reactions that were checked against tabulated enthalpies (of metal halides, carbonyls and RuO₄), all four methods put the way from the gaseous precursor to the film too far uphill, by a mean 1.6 to 1.9 eV a molecule (47% to 57% of the mean size). Their spread doesn't show this error, and how it's shared among the steps is unknown.", "A random 75 early fragments were searched again, about three times as hard and from another seed. In rev-vdW-DF2 that found a state over 0.1 eV lower (3% of a mean formation energy) in 6 of them, by at most 0.8 eV. The larger ones among them had had about 50 to 65 starts on PET-MAD, where later ones have 112."], "formation_energy_eV": {"reaction": "Sc(solid) + 4 CH4(g) + 2 NH3(g) → Sc(Me-amd)* + 6.5 H2(g)", "rev-vdW-DF2": 2.38, "r²SCAN+rVV10": 2.82, "optB88-vdW": 2.15, "RPBE": 4.39, "range": "2.24 eV, 76% of their mean size (0.67 eV without RPBE)", "signs": "agree"}, "in_rev-vdW-DF2": {"bonded": "Sc to 4 Sc and 1 Si; N to 1 Sc (×2)", "bonds_to_the_slab_Å": {"Sc1–Si(s)": [2.65], "Sc1–Sc(s)": [3.29, 3.29, 3.44, 3.44], "N6–Sc(s)": [2.13], "N12–Sc(s)": [2.13]}, "own_bonds_Å": {"Sc1–N6": 2.24, "C2–N6": 1.47, "Sc1–C7": 2.18, "N6–C7": 1.42, "C7–C8": 1.5, "Sc1–N12": 2.24, "C7–N12": 1.42, "N12–C13": 1.47}, "bader_charge_e": -0.48, "bader_charges_e": {"Sc1": 1.06, "C2": 0.29, "N6": -1.22, "C7": 0.42, "C8": 0.04, "N12": -1.22, "C13": 0.29}, "work_function_eV": {"clean": 2.93, "with_it": 2.96}, "d_band_centre_of_the_bonded_atoms_when_clean_eV": 1.38, "moment_of_the_cell_μB": 0.92, "largest_move_of_a_slab_atom_Å": 0.19, "wavenumbers_cm-1": "66 73 87 93 125 142 149 177 179 206 256 271 308 350 362 377 471 483 570 735 911 990 1005 1060 1074 1077 1111 1138 1209 1271 1348 1386 1388 1401 1403 1431 1432 1444 1452 2784 2786 2821 2882 2884 2935 2936 3000 3036", "poses_and_their_eV_above_it_on_the_structures_mesh": [["Sc to 4 Sc and 1 Si; N to 1 Sc (×2)", 0.0], ["Sc to 4 Sc and 1 Si; N to 1 Sc (×2)", 0.09], ["Sc to 4 Sc and 1 Si; N to 1 Sc (×2)", 0.16], ["Sc to 4 Sc and 1 Si; N to 1 Sc (×2); C to 2 Sc", 0.17]], "structure_Å": "Sc1 0.00 0.00 2.14; C2 -0.36 -2.95 2.99; H3 0.12 -3.79 3.52; H4 -1.12 -3.37 2.31; H5 -0.90 -2.34 3.75; N6 0.60 -2.15 2.22; C7 1.46 -1.36 3.02; C8 2.10 -1.95 4.25; H9 2.89 -2.68 3.95; H10 1.37 -2.48 4.87; H11 2.57 -1.18 4.87; N12 2.19 -0.44 2.22; C13 2.92 0.57 2.99; H14 3.80 0.15 3.51; H15 2.28 1.07 3.75; H16 3.28 1.37 2.31; Si(s) -0.04 0.04 -0.50; Sc(s) -0.28 2.71 0.05; Sc(s) 2.64 -0.02 0.18; Sc(s) -2.73 0.05 0.04; Sc(s) 0.23 -2.63 0.18"}, "run_times": ["a search for a fragment's poses with the learned potential PET-MAD (80 atoms): 744 s on 16 vCPUs (Intel Xeon).", "relaxations with a learned potential, and not DFT (80 atoms): 32 s on one shared H100.", "rev-vdW-DF2 relaxation of a slab, 6 runs (64 to 80 atoms): 66 to 757 s each on 16 vCPUs (AMD EPYC, Intel Xeon).", "rev-vdW-DF2 single point on a slab, with a search for lower electronic states, 3 runs (64 to 80 atoms): 26 to 1,251 s each on 16 vCPUs (AMD EPYC, Intel Xeon).", "r²SCAN+rVV10 single point on a slab, with a search for lower electronic states, 2 runs (64 to 80 atoms): 99 to 344 s each on 16 vCPUs (AMD EPYC).", "optB88-vdW single point on a slab, with a search for lower electronic states, 2 runs (64 to 80 atoms): 34 to 1,117 s each on 16 vCPUs (AMD EPYC, Intel Xeon).", "RPBE single point on a slab, with a search for lower electronic states, 2 runs (64 to 80 atoms): 48 to 337 s each on 16 vCPUs (AMD EPYC, Intel Xeon).", "rev-vdW-DF2 force constants of an adsorbate by finite differences in the DFT code, 3 runs (80 atoms): 528 to 1,354 s each on 16 vCPUs (AMD EPYC, Intel Xeon)."]}